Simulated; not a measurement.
{"formula": "CaAg2SiSe4", "space_group": "I222", "property": "spin–orbit splittings at the band edges", "method": {"name": "r²SCAN with spin–orbit coupling", "program": "dft", "known_error": "In our tests on 11 semiconductors with no atom heavier than tellurium, r²SCAN's split-off energies were typically 5% under the measured ones (in Carrier and Wei, arXiv:cond-mat/0403409), while its gaps are usually too narrow, and its spin splittings have had only one test against measurement (Sakano et al., arXiv:1205.3005)."}, "notes": ["The bands, and so the gap, were made self-consistent with spin–orbit coupling, with no atom moved.", "Coordinates of k are in the reciprocal axes of the conventional cell.", "The remaining notes are on the crystal's structure and ground state.", "r²SCAN+rVV10 puts Cu's and Ag's filled d levels too high, so such a compound's gap is typically 0.6 to 1.1 eV too narrow, and can close."], "caution": "Some of these results are doubtful; see the notes after them.", "values": {"r²SCAN_gap_without_the_coupling_eV": 0.38, "r²SCAN_gap_with_the_coupling_eV": 0.38, "valence_top_at": "zone-boundary point k = (0, 1, 0)", "conduction_bottom_at": "Γ", "valence_spin_splitting_meV": 0, "valence_spin_splitting_coefficient_α_eV_Å": 0.06, "conduction_spin_splitting_meV": 0, "conduction_spin_splitting_coefficient_α_eV_Å": "under 0.05"}, "structure": {"cell": {"a": 7.099, "b": 7.331, "c": 7.322}, "sites": [["Ag", "4g", 0, 0.2983, 0], ["Ca", "2b", 0.5, 0, 0], ["Si", "2c", 0, 0, 0.5], ["Se", "8k", 0.1851, 0.1773, 0.318]], "relaxed_in": "r²SCAN+rVV10", "starting_structure": "a calculated one, made by putting other elements into a structure from the Materials Project or the Crystallography Open Database and relaxing it with the learned potential PET-OMat"}, "ground_state": {"method": "r²SCAN+rVV10", "program": "dft", "energy_above_hull_meV_per_atom": 42, "magnetic_order": "none"}, "notes_on_the_results": {"notes": ["r²SCAN's gap with the coupling, 0.38 eV, is well under HSE06's with spin–orbit coupling, 0.80, which can make the spin splittings many times too large.", "Without the coupling, neither edge is a threefold level that lies clear of the other bands, so no split-off energy is given.", "Spins at the valence edge: the band's two branches lie within 1 meV of each other. Near the zone-boundary point k = (0, 1, 0) they part by 2αk, with a linear coefficient α of 0.06 eV Å across [0 1 0] and next to nothing along it. The spins turn the opposite way to k as k goes round the point, in Dresselhaus's pattern. Their component along any one axis makes up at most 57% of their squared length, with each direction of k weighted by its splitting squared. Rashba's pattern makes up 0% of the spins' squared length, with the same weights.", "Spins at the conduction edge: the band's two branches lie within 1 meV of each other. Near Γ they have no splitting that is linear in k, or one with a coefficient under 0.05 eV Å. The fit gives about 0.049, which is too small to be resolved here."]}, "run_times": {"this_property": ["r²SCAN single point, 2 runs (8 atoms): 9 s (4×4×4 k-mesh) and 13 s (192 k-points) on 4 vCPUs (AMD EPYC).", "r²SCAN single point with band energies, 2 runs (8 atoms, 108 k-points): 13 s (bands at 8 k-points) and 32 s (bands at 102 k-points) on 4 vCPUs (AMD EPYC).", "r²SCAN+SOC single point with band energies (8 atoms, 72 k-points, with a search for the band edges over many further k-points): 63 s on 16 vCPUs (AMD EPYC).", "Together these used 21 vCPU-minutes."]}}